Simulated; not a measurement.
{"formula": "Ba3In2Sb4", "space_group": "C2/m", "property": "electric field gradients and quadrupole couplings", "method": {"name": "r²SCAN+rVV10", "program": "dft", "known_error": "In our tests on 74 crystals, 83 quadrupole couplings of various elements lay typically 10% from the measured ones, and within 25% four times in five, though small ones can be far off."}, "notes": ["The gradients are for atoms at rest. Vzz is the tensor's principal value of largest size. A coupling is the size of eQVzz/h, for the isotope's tabulated quadrupole moment Q (Stone, IAEA, INDC(NDS)-0833, 2021). A site's number counts its element's sites in the structure's order.", "Spin–orbit coupling is left out, which can move the gradients at and beside In and Sb. In our tests it moved some heavy elements' by next to nothing, and Bi's in Bi₂Se₃ by over half."], "caution": "Some of these results are doubtful; see the notes after them.", "values": {"sites": {"Ba1": {"Vzz_1e21_V_per_m2": 11.9, "asymmetry": 0.22, "isotope": "137Ba", "quadrupole_coupling_size_MHz": 67.9, "highest_NQR_line_MHz": 34.2}, "Ba2": {"Vzz_1e21_V_per_m2": 5.43, "asymmetry": 0.53, "isotope": "137Ba", "quadrupole_coupling_size_MHz": 31.0, "highest_NQR_line_MHz": 16.2}, "In": {"Vzz_1e21_V_per_m2": -7.46, "asymmetry": 0.21, "isotope": "115In", "quadrupole_coupling_size_MHz": 139, "highest_NQR_line_MHz": 23.1}, "Sb1": {"Vzz_1e21_V_per_m2": 11.3, "asymmetry": 0.79, "Vzz_axis": "along b", "isotope": "121Sb", "quadrupole_coupling_size_MHz": 149, "highest_NQR_line_MHz": 40.7}, "Sb2": {"Vzz_1e21_V_per_m2": 33.7, "asymmetry": 0.0, "Vzz_axis": "towards a neighbouring In", "isotope": "121Sb", "quadrupole_coupling_size_MHz": 443, "highest_NQR_line_MHz": 133}}}, "structure": {"cell": {"a": 15.607, "b": 4.701, "c": 10.699, "beta": 123.57}, "sites": [["Ba", "2a", 0, 0, 0], ["Ba", "4i", 0.3747, 0, 0.2767], ["In", "4i", 0.3186, 0, 0.6589], ["Sb", "4i", 0.0975, 0, 0.4078], ["Sb", "4i", 0.3134, 0, 0.9144]], "relaxed_in": "r²SCAN+rVV10", "starting_structure": "a calculated one from the Alexandria database"}, "ground_state": {"method": "r²SCAN+rVV10", "program": "dft", "energy_above_hull_meV_per_atom": 36, "magnetic_order": "none"}, "notes_on_the_results": {"notes": ["By Löwdin's projections, Sb1's p orbital along the axis of Vzz holds 1.15 electrons, and the two across it 1.28 each on average; Sb2's p orbital along the axis of Vzz holds 1.03 electrons, and the two across it 1.37 each on average. These counts move charge from anions to cations, so they compare only between sites with like neighbours, and to about 0.03 electron. In our tests such counts followed large changes of a gradient, but not always those of about 10%.", "At Ba1, Ba2 and In, a coarser mesh of k-points may change the gradient by up to a quarter, or by 0.04 × 10²¹ V/m² where it is small.", "The remaining notes are on the crystal's structure and ground state.", "Another structure of this formula, one from Alexandria in space group Pnnm, lies 25 meV per atom below the crystal."]}, "run_times": {"this_property": ["r²SCAN+rVV10 single point with electric field gradients, 2 runs (9 atoms): 32 s (648 k-points) and 50 s (1,323 k-points) on 16 vCPUs (Intel Xeon).", "r²SCAN+rVV10 single point (9 atoms, 288 k-points): 23 s on 16 vCPUs (Intel Xeon).", "Together these used 28 vCPU-minutes."]}}